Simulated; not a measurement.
{"step": "SiH2I2* → SiH2I* + I*", "covered_by": "N(CH3)2*, 5 in the cell, or 4.0 a nm²", "face": "tetragonal MoSi₂(112)", "about": "Part of a network of reactions for the thermal atomic layer deposition of MoSi2 on itself. The slab was cut from the crystal at rev-vdW-DF2's lattice (a = 3.215, c = 7.867 Å), and is 8.3 Å thick, with its lowest 57% of atoms held and Si outermost. In rev-vdW-DF2 it had the lowest surface energy of 19 endings of 9 low-index faces that aren't polar, each in its smallest cell, at chemical potentials midway between those of the film's equilibria with its two neighbouring solids. In rev-vdW-DF2's tests of this slab with Cl, CO and an adatom, a finer k-mesh than the energies' moved an energy of adsorption by up to 0.02 eV (1.8%), a wider cell (where the site was the same) by 0.03 eV (2.3%), and more held layers by 0.09 eV (7.4%), where the percentages are of those energies' mean size. Its outer atoms shift off their symmetric places, in patterns that lie within 0.02 eV a cell of one another. The film is taken to be this form of the crystal, though it may grow in another, or be amorphous.", "method": "Plane-wave PAW DFT in our DFT code. rev-vdW-DF2 made the structures and vibrations, from starts that learned potentials proposed, and r²SCAN+rVV10, optB88-vdW and RPBE are single points on those structures. optB88-vdW is close kin to rev-vdW-DF2, so their agreement shows little. RPBE has no dispersion, so it binds large fragments too weakly, to the slab and to each other. A star marks what is adsorbed. Energies are electronic, with no zero-point energy unless they say so. PET-MAD ran with D3 dispersion. The slab is Mo24Si60, with its lowest 48 atoms held, in a cell of 1.24 nm² by 27.5 Å, with a dipole correction. Its k-mesh is 2×2 shifted for structures and 3×3 for energies, which are extrapolated from a Gaussian smearing of 0.2 eV. Each energy had a search for lower electronic states. rev-vdW-DF2's also tested for a magnet, and the other methods have spin only where it found one. In a bond or a structure the slab's atoms are marked (s) and the layer's (l), and z is from the slab's highest atom under the layer alone. Atoms count as bonded within 1.22 times the sum of their covalent radii plus 0.1 Å, and hollows of different stacking aren't told apart. Wavenumbers are with the slab held still, so by the reduced mass the stretch of a bond to one of its atoms is too low, by up to about half where that atom is much the lighter. The layer is held still too, so the stretch of a heavy atom's bond to one of its light atoms can be several times too low. The layer's copies are spectators, and whatever the equation names is added to them. Every structure has that same count, which stay whole on the slab but are arranged anew, and its energy is taken against the layer alone, as its own search arranged it, which needn't be the lowest way. What is added can squeeze the spectators into the rest of a small cell, which can cost more than on a wide face at this coverage. Only a metal atom that is added, bare or in a complex, may bond to spectators, and not if one of its ligands is their like. Any other bond to one counts as another species, and so as another step. Whether such a layer would form, or last at a process's temperature, isn't tested here. Each reactant and product is at its lowest found, in a cell of its own with the whole layer. But SiH2I2* was sought by landing the free molecule, so a lower form may lie behind a barrier. A path may pass through such a form, and the values still count from the given one.", "the_layer_alone_in_rev-vdW-DF2": {"copies_by_their_bonds": {"N to 1 Si": 5}}, "search": "The learned potential PET-MAD began 18 scans and 40 guesses with the bonds half made, tried tops in 96 further arrangements of the spectators, and refined the lowest. DFT tried 2 of its lowest paths, and a lower one may exist. Moves between sites, of the spectators too, are taken to be faster than the step.", "known_errors": ["Against 15 barriers of small molecules on Ru, Rh, Ir and NiAl, derived from measurements (three are those of functionals that match molecular beams, one of them RPBE), the mean absolute error was 0.41 eV (46% of the mean size) in rev-vdW-DF2, 0.50 (55%) in r²SCAN+rVV10, 0.35 (39%) in optB88-vdW and 0.16 (18%) in RPBE. On average rev-vdW-DF2 put the 7 from the gas 0.56 eV (77%) too low, the 5 splittings on the surface 0.29 eV (31%) too low and the 3 recombinations 0.28 eV (22%) too high. In rev-vdW-DF2, 29 differences between them of over 0.2 eV (0.87 on average) were 58% off, and 86% had the right sign. So rev-vdW-DF2 missed our pass mark (0.2 eV and 25%, with differences under 50% off and 85% right in sign). RPBE met it. Trends between faces are barely tested. No measured case had a halogen, a precursor or a large ligand, or was on Mo or a silicide.", "That check is of clean faces. Among spectators only two values were checked, water's binding among O on Ru and CO's barrier to burning among O on Rh (with 0.44 of a layer, against the measured 0.5), and the mean absolute error was 0.18 eV (20% of the mean size) in rev-vdW-DF2, 0.33 (37%) in r²SCAN+rVV10, 0.18 (21%) in optB88-vdW and 0.27 (30%) in RPBE. These are too few for a pass.", "A lower arrangement may exist. A fragment that is no step's reactant has seldom had such a start.", "Of 161 random states and tops on covered faces, a search twice as long from another seed found one lower by over 0.1 eV for 29 (18%), by 1.12 eV at most, and only a higher one for 25. It found one for 1 of the 2 that had none.", "In 14 random cases with no spin in the narrower cells, VASP's r²SCAN+rVV10 gave the saddles' heights over their two ends within 0.008 eV of this program's on average (1.0% of their mean size), and 0.04 eV at worst."], "outcome": "The top is a saddle that was converged on DFT's forces, with a negative curvature along its mode. DFT relaxations from its two sides gave the structures before and after it. Those could stop at 0.05 eV/Å, so either may be a shelf and no true minimum. It's the highest point of a path of several stages, not all of which DFT followed. The reactants are still whole on both sides of this saddle, so it only changes how they're bound. A further search went on from there towards the products, and its top lies 0.33 eV lower in rev-vdW-DF2.", "top_above_the_reactants_eV": {"covered": {"r²SCAN+rVV10": 1.46, "RPBE": 2.7}, "clean": {"rev-vdW-DF2": 0.18, "r²SCAN+rVV10": 0.22, "optB88-vdW": 0.23, "RPBE": 0.19}}, "top_above_the_free_molecule_eV": {"covered": {"r²SCAN+rVV10": 1.02, "optB88-vdW": 0.85, "RPBE": 2.92, "signs": "agree"}, "clean": {"rev-vdW-DF2": -0.46, "r²SCAN+rVV10": -0.43, "optB88-vdW": -0.48, "RPBE": 0.36}}, "top_above_the_products_eV": {"covered": {"r²SCAN+rVV10": 2.34, "optB88-vdW": 2.19, "RPBE": 2.34}, "clean": {"rev-vdW-DF2": 1.51, "r²SCAN+rVV10": 1.69, "optB88-vdW": 1.58, "RPBE": 1.55}}, "reaction_energy_eV": {"covered": {"rev-vdW-DF2": -0.76, "r²SCAN+rVV10": -0.88, "optB88-vdW": -0.77, "RPBE": 0.36, "range": "1.24 eV, 179% of their mean size (0.12 eV without RPBE)", "signs": "differ, but only by RPBE's"}, "clean": {"rev-vdW-DF2": -1.33, "optB88-vdW": -1.35, "RPBE": -1.36}}, "rise_of_the_top_from_the_clean_face_eV": {"r²SCAN+rVV10": 1.45, "optB88-vdW": 1.33, "RPBE": 2.56, "signs": "agree"}, "rates": {"about": "By transition-state theory, at kT/h over the highest in free energy of the top and the two sides, with no tunnelling, diffusion or count of equivalent paths. Where two fragments meet, a constant is per site, and is to be multiplied by both coverages. The adsorbate's atoms vibrate harmonically on a rigid slab, with imaginary modes and those under 50 cm⁻¹ raised to that, which understates the entropy of what is loosely bound. They leave out the layer's own vibrations and the entropy of its arrangements.", "°C": [200, 300, 400], "forward": {"rev-vdW-DF2_zero_point_change_to_the_top_eV": -0.09, "rev-vdW-DF2_prefactor_over_the_top_at_300_°C_per_s": "3.6e+12", "log10_rate_constant_per_s": {"rev-vdW-DF2": [-1.7, 0.8, 2.6], "r²SCAN+rVV10": [-2.1, 0.5, 2.3], "optB88-vdW": [-1.7, 0.8, 2.6], "RPBE": [-15.4, -10.5, -7.0], "range": [13.7, 11.3, 9.6], "range_without_RPBE": [0.4, 0.3, 0.3]}}, "backward": {"rev-vdW-DF2_zero_point_change_to_the_top_eV": -0.08, "rev-vdW-DF2_prefactor_over_the_top_at_300_°C_per_s": "1.2e+13", "log10_rate_constant_per_s": {"rev-vdW-DF2": [-9.4, -5.4, -2.6], "r²SCAN+rVV10": [-11.0, -6.8, -3.8], "optB88-vdW": [-9.4, -5.5, -2.7], "RPBE": [-11.0, -6.8, -3.8], "range": [1.6, 1.4, 1.2], "range_without_RPBE": [1.6, 1.4, 1.2]}}, "from_the_gas": {"about": "Of an ideal gas that is trapped at every collision, and then either leaves or takes this step, on 15 sites a nm². It assumes a free way to where the path begins, which may be a ready hole in the layer, so the real chance may be orders of magnitude lower.", "collisions_per_site_and_s_at_10_Pa": [4800.0, 4400.0, 4000.0], "log10_chance_per_collision_if_the_way_in_is_free": {"rev-vdW-DF2": [-14.8, -12.8, -11.4], "r²SCAN+rVV10": [-14.9, -12.9, -11.5], "optB88-vdW": [-13.1, -11.4, -10.2], "RPBE": [-35.1, -29.5, -25.6], "range": [22.0, 18.1, 15.4], "range_without_RPBE": [1.8, 1.5, 1.3]}}}, "in_rev-vdW-DF2": {"apart": {"SiH2I2*": "it lies clear of the slab", "I*": "I to 1 Si", "SiH2I*": "Si to 1 Si"}, "along_the_path": {"before": {"eV_against_the_top_on_the_structures_mesh": -0.55, "parting_Si2–I5_Å": 2.47, "bonded": "it lies clear of the slab"}, "top": {"eV_against_the_top_on_the_structures_mesh": 0.0, "parting_Si2–I5_Å": 2.6, "bonded": "H to 1 Si"}, "after": {"eV_against_the_top_on_the_structures_mesh": -0.69, "parting_Si2–I5_Å": 2.96, "bonded": "Si to 1 Mo and 1 Si; H to 1 Si; I to 1 Si"}}, "at_the_top": {"bonds_to_the_slab_Å": {"H3–Si(s)": [1.73]}, "own_bonds_Å": {"I1–Si2": 2.52, "Si2–H3": 1.69, "Si2–H4": 1.49, "Si2–I5": 2.6}, "bader_charge_e": -0.53, "bader_charges_e": {"I1": -0.48, "Si2": 1.52, "H3": -0.53, "H4": -0.64, "I5": -0.4}, "work_function_eV": {"the_layer_alone": 3.76, "with_it": 4.43}, "wavenumbers_cm-1": "180i 19 25 40 51 55 72 195 300 328 617 737 905 1170 2210", "to_the_nearest_spectators_Å": ["H4–H(l) 2.16", "Si2–H(l) 2.82", "I5–H(l) 3.03"], "structure_Å": "I1 0.00 0.00 4.74; Si2 -1.09 -0.94 2.67; H3 0.02 -0.40 1.52; H4 -2.14 0.07 2.38; I5 -2.77 -2.77 3.47; Si(s) 0.22 0.12 -0.12; H(l) -3.84 1.28 1.80; H(l) 1.49 -2.00 2.29; H(l) -5.72 -2.23 3.00"}}, "notes": ["In RPBE the reactant lies above the free molecule at this structure, so barriers and rates from that state mean little there."], "notes_on_the_results": {"doubts": ["The top, with the layer, moves an atom of the slab by about 1.16 Å, so it doesn't simply lie on the face as that was cut."]}, "run_times": ["a search for a fragment's layers with the learned potential PET-MAD (165 atoms): 3,953 s on 16 vCPUs (AMD EPYC).", "anneals by molecular dynamics, and relaxations with a learned potential, and not DFT (129 atoms): 100 s on one shared H100.", "relaxations with a learned potential, and not DFT (129 atoms): 2 s on one shared H100.", "rev-vdW-DF2 relaxation of a slab in our DFT code, 5 runs (129 atoms): 160 to 261 s each on 16 vCPUs (AMD EPYC).", "rev-vdW-DF2 single point on a slab in our DFT code, with a search for lower electronic states, 4 runs (129 to 134 atoms): 46 to 996 s each on 16 vCPUs (AMD EPYC, Intel Xeon).", "a search for a fragment's poses with the learned potential PET-MAD (89 atoms): 543 s on 16 vCPUs (AMD EPYC).", "a search for a step's saddles with the learned potential PET-MAD, 3 runs (89 to 134 atoms): 1,370 to 6,496 s each on 16 vCPUs (AMD EPYC, Intel Xeon).", "a search for a fragment's poses among spectators with the learned potential PET-MAD (134 atoms): 762 s on 16 vCPUs (AMD EPYC).", "rev-vdW-DF2 search for a saddle and its ends in our DFT code, with the learned potential PET-MAD choosing the steps, 2 runs (134 atoms): 1,060 to 1,239 s each on 16 vCPUs (AMD EPYC).", "r²SCAN+rVV10 single point on a slab in our DFT code, with a search for lower electronic states, 2 runs (129 to 134 atoms): 141 to 144 s each on 16 vCPUs (AMD EPYC).", "optB88-vdW single point on a slab in our DFT code, with a search for lower electronic states, 2 runs (129 to 134 atoms): 78 to 152 s each on 16 vCPUs (Intel Xeon).", "RPBE single point on a slab in our DFT code, with a search for lower electronic states, 2 runs (129 to 134 atoms): 39 to 55 s each on 16 vCPUs (AMD EPYC).", "rev-vdW-DF2 force constants of an adsorbate by finite differences in our DFT code (134 atoms): 728 s on 16 vCPUs (Intel Xeon)."]}